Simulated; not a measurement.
{"formula": "YPt2Ag", "space_group": "P4/mmm", "property": "relaxed structure and formation energy", "method": {"name": "r²SCAN", "program": "our DFT code", "known_error": "On alloys and other crystals with few anions or none in our tests, it missed measured formation enthalpies by 0.05 eV per atom and volumes by 1.5% on average. Its competing phases and elements may have used any of our builds. Put on one zero, their energies agreed within 0.13 meV per atom in nine of ten, but about one magnetic run in fifty ended in another state."}, "notes": ["A learned potential took the relaxation's first steps, and DFT finished it. No distortion of lower symmetry was looked for, except any that an order of spins or orbitals brings, so the crystal may be unstable against one.", "The values with spin–orbit coupling rest on a further run, with no atom moved. All the others leave it out. In our tests on six compounds, our DFT code and VASP differed by 0.01 eV per atom on average in the coupling's effect on the formation energy.", "The hull is built from a list of measured and predicted phases of these elements, in the same method. Most of those were relaxed by a learned potential and then loosely by DFT, which in a few left the potential's cell as it was.", "In our tests the cohesive energies of 22 transition metals missed by 0.4 eV per atom on average, and a compound carries its elements' errors in proportion.", "The states at the Fermi level are averaged over about 0.1 eV.", "The formation energy is relative to hcp Y (ferromagnetic in r²SCAN, unlike the real metal; the moments lower that metal by about 40 meV per Y atom), fcc Pt and fcc Ag.", "Our list of phases has no other structure of this formula, so none was compared."], "structure": {"cell": {"a": 4.229, "c": 3.997}, "sites": [["Y", "1a", 0, 0, 0], ["Pt", "2e", 0, 0.5, 0.5], ["Ag", "1c", 0.5, 0.5, 0]], "relaxed_in": "r²SCAN", "before_relaxation": {"source": "a calculated one from the Alexandria database", "space_group": "P4/mmm", "cell": {"a": 4.252, "c": 4.054}, "sites": [["Y", "1a", 0, 0, 0], ["Pt", "2e", 0, 0.5, 0.5], ["Ag", "1c", 0.5, 0.5, 0]]}}, "values": {"formation_energy_eV_per_atom": -0.85, "energy_above_hull_meV_per_atom": 62, "cohesive_energy_eV_per_atom": 5.44, "band_gap_eV": 0.0, "states_at_fermi_level_per_eV_per_atom": 0.15, "unenhanced_sommerfeld_coefficient_mJ_per_K2_per_mol_of_atoms": 0.36, "density_g_per_cm3": 13.64, "volume_Å3_per_atom": 17.87, "magnetic_order": "none", "formation_energy_with_spin_orbit_eV_per_atom": -0.813, "band_gap_with_spin_orbit_eV": 0.0, "states_at_fermi_level_with_spin_orbit_per_eV_per_atom": 0.15, "dimensions_of_bonding": 3, "is_polar": false, "nearest_neighbours_Å": {"Pt–Ag": 2.91, "Y–Pt": 2.91}, "neighbours": {"Y": "8 Pt at 2.91 Å and 4 Ag at 2.99 Å [cuboctahedron]", "Pt": "4 Y at 2.91 Å, 4 Ag at 2.91 Å and 4 Pt at 2.99 Å [cuboctahedron]", "Ag": "8 Pt at 2.91 Å and 4 Y at 2.99 Å [cuboctahedron]"}, "shortest_distances_of_other_pairs_Å": {"Y–Y": 4.0, "Ag–Ag": 4.0}, "lowest_mixture_of_other_formulas": [{"formula": "YPt2", "space_group": "Cmcm", "share_of_atoms": 0.75, "formation_energy_eV_per_atom": -1.216, "structure_is_from": "our own calculations"}, {"formula": "Ag", "share_of_atoms": 0.25}], "energy_above_that_mixture_meV_per_atom": 62}, "notes_on_the_results": {"notes": ["The YPt₂ in the mixture lies 45 meV per atom below a measured form, which is in space group Fd-3m (COD 2310882).", "No lower state came from starting with parallel spins."]}, "run_times": {"relaxation_and_ground_state": ["The learned potential PET-MAD, first guess at the structure, which DFT may not use (4 atoms): 10 s on 4 vCPUs (Intel Xeon).", "Our DFT code, r²SCAN single point, 4 runs (4 atoms): from 6 s (432 k-points, light settings) to 8 s (432 k-points, spin-polarised, light settings) on 4 vCPUs (AMD EPYC), summing to 29 s.", "Our DFT code, r²SCAN relaxation (4 atoms, 500 k-points, 7 steps): 13 s on 4 vCPUs (AMD EPYC).", "Our DFT code, r²SCAN relaxation (4 atoms, 2,816 k-points, 5 steps): 9 s on 16 vCPUs (AMD EPYC).", "Our DFT code, r²SCAN single point with band energies (4 atoms, 588 k-points, bands at 270 k-points): 10 s on 4 vCPUs (AMD EPYC).", "Our DFT code, r²SCAN single point with density of states (4 atoms, 2,000 k-points): 13 s on 4 vCPUs (AMD EPYC).", "Our DFT code, r²SCAN+SOC single point with density of states (4 atoms, 2,000 k-points): 16 s on 16 vCPUs (AMD EPYC).", "Together these used 12 vCPU-minutes."]}}